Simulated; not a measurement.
{"material": "amorphous Al₆₉Ge₁₄Si₉B₈ oxide", "nominal_atomic_percent": {"Al": 26.39, "B": 3.06, "Ge": 5.35, "O": 61.76, "Si": 3.44}, "how_its_cells_were_made": "The learned potential PET-MAD-S 1.6 cooled 6 melts of about 102 atoms (starting temperature 3300 to 3700 K) at 90 to 100 K/ps, with its pressure corrected to DFT's, to 45% of their starting temperature, and then to 300 K in a few ps. VASP, in r²SCAN+rVV10 without spin, then relaxed each glass's atoms and volume at 0 K. Springs kept the hot anions from pairing. So fast a quench leaves more disorder than a real glass has, and the composition may really crystallise or unmix.", "cell": "Number 6 of 6. One cell's values scatter about the glass's.", "atoms_in_the_cell": {"Al": 27, "B": 3, "Ge": 5, "O": 63, "Si": 4}, "structure": {"method": "A learned potential's quench, last relaxed in r²SCAN+rVV10 by our DFT code.", "cubic_cell_side_angstrom": 10.617, "positions_angstrom": {"Al": [[4.79, 2.58, 3.2], [7.52, 6.17, 9.58], [9.49, 9.71, 5.69], [7.85, 1.01, 9.52], [1.55, 1.83, 7.21], [7.51, 1.08, 1.64], [8.0, 6.61, 1.95], [7.82, 1.12, 4.66], [5.02, 4.86, 10.14], [9.21, 1.83, 7.36], [8.62, 3.85, 3.16], [8.18, 8.91, 0.31], [6.11, 9.31, 5.17], [6.49, 3.65, 7.94], [3.12, 4.05, 8.42], [6.77, 4.04, 5.24], [3.12, 8.89, 2.57], [10.54, 3.99, 9.04], [5.88, 8.36, 1.87], [8.7, 5.83, 7.18], [5.36, 10.04, 9.53], [4.88, 1.43, 6.01], [3.04, 9.67, 7.65], [4.39, 7.57, 10.23], [5.33, 5.26, 2.55], [1.85, 5.65, 10.61], [7.35, 3.64, 0.69]], "B": [[5.05, 0.02, 2.88], [2.74, 4.77, 5.63], [2.93, 4.38, 2.14]], "Ge": [[10.59, 9.9, 8.68], [2.06, 2.5, 4.18], [8.03, 8.84, 7.84], [1.0, 2.74, 1.15], [9.2, 9.12, 2.91]], "O": [[8.28, 0.17, 3.2], [7.08, 4.42, 9.63], [0.03, 2.8, 7.66], [4.19, 8.15, 1.33], [7.69, 8.59, 2.1], [3.14, 8.08, 4.05], [5.76, 2.91, 6.37], [4.1, 0.28, 7.02], [8.23, 2.59, 2.01], [3.62, 5.49, 2.34], [3.33, 3.09, 2.42], [6.24, 6.72, 2.43], [9.87, 8.97, 1.26], [4.07, 8.91, 9.04], [3.73, 3.48, 10.27], [9.02, 8.93, 9.34], [6.91, 2.0, 0.06], [8.23, 0.07, 0.41], [3.86, 1.91, 4.57], [5.1, 8.07, 5.77], [5.7, 9.47, 3.34], [0.8, 6.92, 0.43], [7.41, 4.7, 6.79], [3.76, 10.57, 2.62], [4.45, 0.82, 9.99], [10.09, 4.63, 3.78], [1.01, 9.26, 9.91], [5.81, 1.19, 2.6], [3.47, 6.07, 10.17], [6.2, 9.09, 0.19], [10.36, 3.16, 0.02], [7.67, 7.11, 7.98], [7.76, 5.3, 4.28], [9.38, 5.24, 8.67], [7.71, 2.27, 8.14], [5.58, 4.03, 3.82], [1.54, 4.69, 9.16], [2.25, 4.25, 4.44], [9.9, 9.05, 7.22], [9.63, 6.41, 5.86], [8.22, 4.9, 1.69], [1.42, 0.04, 7.81], [2.03, 1.57, 0.34], [5.7, 4.27, 1.15], [10.26, 9.33, 4.24], [9.23, 7.12, 3.23], [8.23, 7.08, 0.26], [0.86, 2.2, 2.84], [2.73, 2.24, 8.47], [5.8, 6.54, 9.98], [2.59, 4.0, 6.74], [1.38, 1.62, 5.5], [4.89, 4.4, 8.37], [1.62, 9.07, 1.85], [3.39, 5.98, 5.65], [1.75, 4.42, 1.36], [9.06, 0.8, 5.92], [7.76, 9.04, 5.97], [2.64, 8.31, 6.67], [7.91, 2.83, 4.56], [6.24, 0.48, 5.27], [6.88, 10.19, 8.49], [9.52, 0.72, 8.73]], "Si": [[3.53, 7.61, 5.53], [3.31, 1.93, 10.01], [0.73, 8.49, 0.71], [9.31, 5.91, 4.37]]}}, "density": {"method": "The volume that VASP's r²SCAN+rVV10 gave after the learned potential's quench.", "known_error": "It was 4% from the measured density (root mean square) in 45 oxide glasses and dense films.", "g_per_cm3": 3.11}, "thermal_conductivity": {"method": "Calculated by the harmonic theory of Allen and Feldman, in r²SCAN+rVV10 without spin, by our plane-wave PAW DFT code. That relaxed the cell's atoms again at its volume, to 0.003 eV/Å, and found its force constants by perturbation theory, at 500 eV and Γ. They were interpolated to 4×4×4 wavevectors, with the long-ranged forces of the Born charges. A mode's diffusivity sums its couplings to the others by the heat flux, and we gave that sum's delta function a Gaussian's standard deviation of 1.5 meV, which is four spacings of the lower half of the modes. The modes have Bose–Einstein statistics, and the structure is frozen at every temperature. Anharmonicity, the long free paths of sound waves, any electrons' heat and a film's interfaces are left out.", "known_error": "It usually reads low, and it failed its check on films. For about 55 bulk oxide glasses at room temperature, it gave a median 0.8 of the measured value, and 0.65 to 1.1 for eight in ten. About a quarter of those were measured as diffusivities, which we multiplied by our own heat capacities. For 19 oxide and nitride films the median was 0.8 too, but that range was 0.5 to 1.6, and it predicted the changes between one laboratory's films no better than assuming none. In–Zn and In–Ga–Zn oxides read 0.45 to 0.75, and no oxide of Hf or Zr could be checked. Other temperatures are nearly unchecked, and the cold values can be much lower still, as Si₃N₄'s was at 100 K.", "at_300_k_w_per_m_k": 1.06, "along_x_y_and_z_at_300_k_w_per_m_k": [0.806, 1.14, 1.22], "by_temperature_w_per_m_k": {"100 K": 0.444, "150 K": 0.668, "200 K": 0.838, "250 K": 0.963, "300 K": 1.06, "400 K": 1.18, "500 K": 1.25, "600 K": 1.29}}, "dielectric_response": {"method": "Perturbation theory in r²SCAN+rVV10 by our DFT code, on a shifted 2×2×2 mesh, with the ions' part from the harmonic modes at Γ. One soft mode can dominate that part in a cell.", "known_error": "These weren't themselves checked against measurements. In 356 oxide cells both constants were a median 2% above those of a method in VASP, whose static constant erred by about 25% against measured oxides. That one was 1.6 to 1.8 times too high for five of nine films with much La or Zr, and only 0.4 to 0.6 of the four highest measured constants, those of Nb₂O₅, SrTa₂O₆, LaLuO₃ and a bismuth borate.", "electronic_dielectric_constant": 2.7, "static_dielectric_constant": 7.74, "mean_born_charges_e": {"Al": 2.74, "B": 2.14, "Ge": 3.43, "O": -1.75, "Si": 3.19}}, "run_times": ["r²SCAN+rVV10 relaxation, perturbation theory with a field and Allen–Feldman sums in our DFT code (102 atoms): 438 s on 16 vCPUs (AMD EPYC)."]}